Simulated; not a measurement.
{"series": "Exchange of X in CoX2 with SiH4, giving the hydride and SiH3–X, in the gas", "what_changes": "the ligand X", "about": "These values are gathered from the members' own records, and the series may have further members that aren't given here. A pair of members is compared in the methods that have both. The methods disagree on it if two put it in opposite orders, each by more than any stated margin, and it's otherwise too close to tell if one is within that margin. Signs are counted likewise. A percentage is null where the mean size is within the margin. Agreement between methods doesn't show that they're right.", "quantities": [{"quantity": "the reaction's enthalpy at 298 K, in kJ/mol", "methods_and_checks": ["Single points, in Gaussian bases, on PBE0-D3(BJ) structures, with shared vibrational and spin–orbit terms. CCSD(T) is in a triple-zeta basis, with MP2's correction to quadruple zeta. A member may never have been made. The check that follows covers only the members that are marked as within it. On 30 measured exchange enthalpies (nearly all the mean, per ligand, of replacing all of a centre's halides, methyls or hydrides with HF or water), ωB97M-V is off by a mean of 5 kJ/mol (11%), and passes the marks that were set beforehand."], "members": [{"member": "CoF2 (X = F)", "note": "The DFT code warned of CoF2 in r²SCAN-D4 (unstable start), so that method's value is less sure. The DFT code warned of CoF2 in CCSD(T) (reference not lowest), so that method's value is less sure.", "ωB97M-V": -12.2, "PBE0-D3(BJ)": -5.4, "r²SCAN-D4": 0.1, "ωB97M(2)": -7.0, "CCSD(T)": -15.8}, {"member": "CoCl2 (X = Cl)", "ωB97M-V": 72.2, "PBE0-D3(BJ)": 70.4, "r²SCAN-D4": 84.8, "ωB97M(2)": 79.6, "CCSD(T)": 71.1}, {"member": "CoBr2 (X = Br)", "ωB97M-V": 85.6, "PBE0-D3(BJ)": 83.8, "r²SCAN-D4": 98.8, "ωB97M(2)": 95.8, "CCSD(T)": 85.4}, {"member": "CoI2 (X = I)", "note": "CoI2 has a degenerate ground state, whose spin–orbit lowering (about 6 kJ/mol to first order) is treated only roughly, and may be missed in part or wholly. Every method shares that error. CoHI has a degenerate ground state, whose spin–orbit lowering (about 11 kJ/mol to first order) is treated only roughly, and may be missed in part or wholly. Every method shares that error.", "ωB97M-V": 101.5, "PBE0-D3(BJ)": 100.4, "r²SCAN-D4": 117.8, "ωB97M(2)": 115.4, "CCSD(T)": 104.1}], "agreement": {"margin": 4.0, "all methods": {"on_each_member's_sign": {"agree": 3, "disagree": 0, "too_close_to_tell": 1}, "on_each_pair's_order": {"agree": 6, "disagree": 0}}, "PBE0-D3(BJ) against ωB97M-V": {"on_each_member's_sign": {"agree": 4, "disagree": 0}, "on_each_pair's_order": {"agree": 6, "disagree": 0}, "mean_difference": 0.525, "mean_absolute_difference_as_percent_of_the_mean_size": 4.2, "mean_absolute_difference_in_changes_between_members_as_percent_of_their_mean_size": 7.5}, "r²SCAN-D4 against ωB97M-V": {"on_each_member's_sign": {"agree": 3, "disagree": 0, "too_close_to_tell": 1}, "on_each_pair's_order": {"agree": 6, "disagree": 0}, "mean_difference": 13.6, "mean_absolute_difference_as_percent_of_the_mean_size": 20.0, "mean_absolute_difference_in_changes_between_members_as_percent_of_their_mean_size": 3.6}, "ωB97M(2) against ωB97M-V": {"on_each_member's_sign": {"agree": 4, "disagree": 0}, "on_each_pair's_order": {"agree": 6, "disagree": 0}, "mean_difference": 9.18, "mean_absolute_difference_as_percent_of_the_mean_size": 13.5, "mean_absolute_difference_in_changes_between_members_as_percent_of_their_mean_size": 8.2}, "CCSD(T) against ωB97M-V": {"on_each_member's_sign": {"agree": 4, "disagree": 0}, "on_each_pair's_order": {"agree": 6, "disagree": 0}, "mean_difference": -0.575, "mean_absolute_difference_as_percent_of_the_mean_size": 2.8, "mean_absolute_difference_in_changes_between_members_as_percent_of_their_mean_size": 5.5}}}, {"quantity": "the saddle point's enthalpy over the separate reactants at 298 K, in kJ/mol", "methods_and_checks": ["Single points, in Gaussian bases, on PBE0-D3(BJ) structures, with shared vibrational and spin–orbit terms. CCSD(T) is in a triple-zeta basis, with MP2's correction to quadruple zeta. A member may never have been made. The check that follows covers only the members that are marked as within it. A check on 9 measured activation energies (of β-hydride elimination from alkyls of B, Al and Ga, and of the decay of SiH4, Si2H6 and GeH4) missed its marks, as only 5 gave a saddle in PBE0. With ωB97M-V added for such saddles, 9 of the same cases give one, and ωB97M-V is off by a mean of 10 kJ/mol (6.3%), and most on Si2H6, whose saddle lies under its products. Its changes between like molecules are 83% off, and too few are clear for a verdict. Any complex of the two reactants isn't calculated here. Where a Lewis acid meets a base such as NH3 or H2O, the barrier from their complex can be higher by 100 kJ/mol or more."], "members": [{"member": "CoF2 (X = F)", "note": "Oxidative addition followed by reductive elimination, a common path on a centre with d electrons to spare, wasn't searched. The DFT code warned of CoF2 in r²SCAN-D4 (unstable start), so that method's value is less sure. The DFT code warned of CoF2 in CCSD(T) (reference not lowest), so that method's value is less sure.", "ωB97M-V": 18.9, "PBE0-D3(BJ)": 16.7, "r²SCAN-D4": 14.9, "ωB97M(2)": 24.9, "CCSD(T)": 16.8}, {"member": "CoCl2 (X = Cl)", "note": "Oxidative addition followed by reductive elimination, a common path on a centre with d electrons to spare, wasn't searched.", "ωB97M-V": 75.0, "PBE0-D3(BJ)": 63.3, "r²SCAN-D4": 62.0, "ωB97M(2)": 77.3, "CCSD(T)": 76.4}, {"member": "CoBr2 (X = Br)", "note": "In enthalpy the saddle lies below the separate products, so parting those takes more than this barrier. Oxidative addition followed by reductive elimination, a common path on a centre with d electrons to spare, wasn't searched.", "ωB97M-V": 80.2, "PBE0-D3(BJ)": 67.2, "r²SCAN-D4": 67.1, "ωB97M(2)": 83.3, "CCSD(T)": 77.1}, {"member": "CoI2 (X = I)", "note": "In enthalpy the saddle lies below the separate products, so parting those takes more than this barrier. Oxidative addition followed by reductive elimination, a common path on a centre with d electrons to spare, wasn't searched. CoI2 has a degenerate ground state, whose spin–orbit lowering (about 6 kJ/mol to first order) is treated only roughly, and may be missed in part or wholly. Every method shares that error. Its own record has more doubts.", "ωB97M-V": 81.7, "PBE0-D3(BJ)": 67.4, "r²SCAN-D4": 68.8, "ωB97M(2)": 85.5, "CCSD(T)": 79.4}], "agreement": {"margin": 4.0, "all methods": {"on_each_member's_sign": {"agree": 4, "disagree": 0}, "on_each_pair's_order": {"agree": 3, "disagree": 0, "too_close_to_tell": 3}}, "PBE0-D3(BJ) against ωB97M-V": {"on_each_member's_sign": {"agree": 4, "disagree": 0}, "on_each_pair's_order": {"agree": 4, "disagree": 0, "too_close_to_tell": 2}, "mean_difference": -10.3, "mean_absolute_difference_as_percent_of_the_mean_size": 16.1, "mean_absolute_difference_in_changes_between_members_as_percent_of_their_mean_size": 19.4}, "r²SCAN-D4 against ωB97M-V": {"on_each_member's_sign": {"agree": 4, "disagree": 0}, "on_each_pair's_order": {"agree": 5, "disagree": 0, "too_close_to_tell": 1}, "mean_difference": -10.8, "mean_absolute_difference_as_percent_of_the_mean_size": 16.8, "mean_absolute_difference_in_changes_between_members_as_percent_of_their_mean_size": 14.2}, "ωB97M(2) against ωB97M-V": {"on_each_member's_sign": {"agree": 4, "disagree": 0}, "on_each_pair's_order": {"agree": 5, "disagree": 0, "too_close_to_tell": 1}, "mean_difference": 3.8, "mean_absolute_difference_as_percent_of_the_mean_size": 5.9, "mean_absolute_difference_in_changes_between_members_as_percent_of_their_mean_size": 6.1}, "CCSD(T) against ωB97M-V": {"on_each_member's_sign": {"agree": 4, "disagree": 0}, "on_each_pair's_order": {"agree": 3, "disagree": 0, "too_close_to_tell": 3}, "mean_difference": -1.52, "mean_absolute_difference_as_percent_of_the_mean_size": 3.5, "mean_absolute_difference_in_changes_between_members_as_percent_of_their_mean_size": 7.1}}}]}